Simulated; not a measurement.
{"formula": "GaAs", "crystal": "GaAs", "space_group": "F-43m", "property": "how much a point defect lowers the lattice thermal conductivity", "of": {"defect": "Co on Ga's site", "site": "4a (0, 0, 0)", "charge": -1, "unpaired_electrons": 3, "guest's_distance_from_that_site_in_r²SCAN_Å": 0.01, "masses_amu": {"Co": 58.9, "Ga": 69.7}, "1e20_per_cm3_as_percent_of_the_atoms": 0.23}, "series": ["Defects on Ga's site in GaAs, at a charge of −1, as scatterers of heat", "Co on Ga's site in GaAs, at each charge, as a scatterer of heat", "Co on Ga's site in different crystals, at a charge of −1, as a scatterer of heat"], "method": {"programs": "VASP 6.6.1 for the forces, phono3py 4.13 for three-phonon scattering and the Boltzmann equation, FourPhonon 1.3 for four-phonon scattering, and our own scripts for the sum over the three lowest branches, isotope scattering (by Tamura's formula), relaxations, force constants and T-matrix", "steps": ["The defect's spin and starting structure were taken from a separate search of ours in VASP, among several structures. By that search's energies in r²SCAN, set against HSE06's band edges, this is its stable charge for Fermi levels from 0.19 to 1.36 eV above the valence-band top, in a gap of 1.36 eV.", "It was relaxed in r²SCAN in supercells of 64 and 216 sites, and from r²SCAN's structure in HSE06 and in PBEsol in 64, each at that method's own lattice constants, in a uniform background charge, with its spin held. Since one k-point can distort a defect in the small supercell, r²SCAN relaxed it there with 4 symmetric ones, and the force that one alone then leaves was taken out of the other two methods' relaxations. Its distances and stretching constants are given for the large supercell in r²SCAN, and for the small one in the other two. ", "In each of those, force constants were calculated for the guest and its first neighbours, and for any far-moved or spin-bearing atoms and their neighbours, by moves of ±0.02 Å, with symmetry used for equivalent atoms. In r²SCAN's small supercell that was done for the nearest 17 atoms, out to about the second neighbours, and every method takes the outer ones' part from there. HSE06 and PBEsol take the change from the small supercell to the large one from r²SCAN. Further out, to about 11 Å, the change in the force constants comes from the defect's strain and the pure crystal's third-order constants.", "Each phonon's rate of scattering is the T-matrix's, which holds to all orders for one defect in an endless crystal (after Mingo and others, 2010). It's averaged over the defect's orientations, multiplied by the concentration, and added to the phonon's other rates. A rate that is given for a frequency is a weighted mean over the phonons within about 12% of it, each scaled to it as the fourth power (or within about 20% and as the square, for the pure crystal's). So near a sharp resonance it can be far from the rate at that very frequency. Mass and bonds interfere, so their separate parts don't add up to the whole. A resonance here is a frequency at which one scattering channel's phase shift rises through an odd multiple of π/2, where that channel scatters as strongly as it can. It may be sharp or very broad, and is counted only if the shift goes on by at least 0.1π before it falls back. The shifts are found with the crystal's spectrum smoothed over about 0.2% of its highest frequency, so a resonance that needs a sharper feature of that spectrum, such as a flat band's edge, isn't counted. In 200 tests on coarser grids of frequencies and wavevectors, 96% gave the same result within 3%. In the others the lowest resonance moved by up to 60%, or was found on only one grid.", "The pure crystal was relaxed in each method, at 0 K and with no thermal expansion. HSE06's was relaxed in r²SCAN with the hybrid's change in the forces and stress added, as found in a supercell of 64 atoms.", "Its harmonic force constants come from moving each atom by ±0.02 Å, in r²SCAN in a supercell of 216 atoms. HSE06's and PBEsol's are those, plus the method's own difference from r²SCAN in 64 atoms. Each supercell has one k-point, away from Γ, and a cutoff of 420 eV. The host's Ga has its d shell in the PAW core. The dipoles' long-range part has VASP's Born charges in PBEsol, and the electronic permittivity in r²SCAN from our DFT code. It's multiplied by 1.01 in HSE06 and 0.88 in PBEsol, as fitted to their distant force constants.", "Its third- and fourth-order constants were fitted to the forces in small, randomly shaken supercells, in r²SCAN and in PBEsol. HSE06 has no fit of its own. It takes r²SCAN's, with the third order multiplied by 1.03, the ratio of the two methods' cubic forces in one shaken supercell.", "The conductivity is the lattice's alone, with three-phonon, four-phonon and natural isotope scattering, and is a mean over directions unless one is named. Relaxation times were summed over a mesh of 29,791 wavevectors, except in the three lowest branches, which our own script summed over 6,000 distinct ones that crowd towards Γ. There the three- and four-phonon rates are interpolated, with the three-phonon ones near Γ calculated on meshes two and four times as fine. For longer waves than were calculated, both are taken to fall as the square of the frequency. What the full solution of the Boltzmann equation adds to the relaxation times' result was taken from a mesh of 9,261 wavevectors, and the tunnelling between branches was added."], "known_error": "This method missed our pass mark against measurements at 300 K. For 11 impurities that give few free carriers, r²SCAN's added thermal resistivity is typically off by a factor of 1.6, either way, where the mark was 1.5. The worst three are off by 2.5 to 3, and the conductivity itself typically by 22%. Of 21 pairs of their samples that differ clearly, 15 are in the right order. A twelfth impurity gave no result. It's much worse for dopants that give free carriers. For five in Si, 3C-SiC and GaN, the measured added resistivity is typically four times r²SCAN's, and can be far more, probably because the carriers' own scattering is left out. So these values aren't those of a crystal with that many free carriers. The change in the force constants is cut off beyond the nearest atoms, in every method alike. Against r²SCAN's own forces for a frozen sound wave, on ten dopants, that put the bonds' part of the scattering off by about 10% in the middle of the acoustic band, and by a typical factor of 1.5 (2.7 at worst) at the lowest frequencies tested, either way. Against published calculations of 12 defects, r²SCAN's added resistivity is within 40% for nine. For three shallow dopants it's about two to four times smaller than theirs, which we haven't explained."}, "results": {"r²SCAN": {"mean_conductivity_at_300_K_without_free_carriers_W_per_m_K": {"pure": 43.2, "1e17 per cm³": 43.2, "1e18 per cm³": 43.1, "1e19 per cm³": 42.6, "1e20 per cm³": 38.6, "1e21 per cm³": 24.4}, "defects_per_cm3_that_lower_it_by": {"a tenth": 9.4e+19, "half": "over 1e21"}, "with_1e20_defects_per_cm3": {"fall_at_300_K_percent": 11, "added_thermal_resistivity_at_300_K_m_K_per_kW": 2.7, "conductivity_at_300_K_with_part_of_the_scattering_W_per_m_K": {"the change of mass alone": 42.6, "the change of the bonds alone": 39.2}, "other_conductivities_W_per_m_K": {"at 200 K": {"pure": 70.5, "with_defects": 59.5}, "at 400 K": {"pure": 30.7, "with_defects": 28.3}, "at 600 K": {"pure": 19.0, "with_defects": 18.1}, "with boundaries that limit free paths to 20 nm, at 300 K": {"pure": 7.19, "with_defects": 6.82}, "with boundaries that limit free paths to 100 nm, at 300 K": {"pure": 16.6, "with_defects": 15.1}, "with boundaries that limit free paths to 1000 nm, at 300 K": {"pure": 31.2, "with_defects": 27.7}}, "below_which_half_of_the_heat_is_carried_by_relaxation_times_at_300_K": {"frequency_THz": {"pure": 1.8}, "free_path_nm": {"pure": 190}}, "mean_scattering_rates_of_phonons_at_300_K_per_ns": {"0.5 THz": {"by_the_defects": 0.0082, "by_their_mass_alone": 0.00026, "by_their_bonds_alone": 0.008, "in_the_pure_crystal": 2.2}, "1 THz": {"by_the_defects": 0.15, "by_their_mass_alone": 0.0051, "by_their_bonds_alone": 0.15, "in_the_pure_crystal": 4.8}, "1.5 THz": {"by_the_defects": 1.0, "by_their_mass_alone": 0.039, "by_their_bonds_alone": 0.99, "in_the_pure_crystal": 9.0}, "2 THz": {"by_the_defects": 6.3, "by_their_mass_alone": 0.3, "by_their_bonds_alone": 5.6, "in_the_pure_crystal": 30}, "3 THz": {"by_the_defects": 9.7, "by_their_mass_alone": 1.2, "by_their_bonds_alone": 5.9, "in_the_pure_crystal": 49}, "4 THz": {"by_the_defects": 2.5, "by_their_mass_alone": 0.19, "by_their_bonds_alone": 2.2, "in_the_pure_crystal": 85}}}, "lowest_resonance": "none up to 4.7 THz, below which over 90% of the pure crystal's heat is carried", "the_guest's_neighbours": [{"to": "4 As", "distance_Å": 2.38, "stretching_constant_eV_per_Å2": 5.7}], "Ga's_neighbours_in_the_pure_crystal": [{"to": "4 As", "distance_Å": 2.46, "stretching_constant_eV_per_Å2": 5.9}], "principal_stiffnesses_against_moving_that_atom_alone_eV_per_Å2": {"Co": [9.7, 9.7, 9.7], "Ga in the pure crystal": [9.6, 9.6, 9.6]}}, "HSE06": {"mean_conductivity_at_300_K_without_free_carriers_W_per_m_K": {"pure": 46.9, "1e17 per cm³": 46.9, "1e18 per cm³": 46.8, "1e19 per cm³": 46.2, "1e20 per cm³": 41.4, "1e21 per cm³": 25.0}, "defects_per_cm3_that_lower_it_by": {"a tenth": 8.2e+19, "half": "over 1e21"}, "with_1e20_defects_per_cm3": {"fall_at_300_K_percent": 12, "added_thermal_resistivity_at_300_K_m_K_per_kW": 2.8, "conductivity_at_300_K_with_part_of_the_scattering_W_per_m_K": {"the change of mass alone": 46.3, "the change of the bonds alone": 41.5}, "other_conductivities_W_per_m_K": {"at 200 K": {"pure": 76.5, "with_defects": 63.3}, "at 400 K": {"pure": 33.4, "with_defects": 30.5}, "at 600 K": {"pure": 20.8, "with_defects": 19.6}, "with boundaries that limit free paths to 20 nm, at 300 K": {"pure": 7.42, "with_defects": 7.07}, "with boundaries that limit free paths to 100 nm, at 300 K": {"pure": 17.3, "with_defects": 15.8}, "with boundaries that limit free paths to 1000 nm, at 300 K": {"pure": 33.3, "with_defects": 29.3}}, "below_which_half_of_the_heat_is_carried_by_relaxation_times_at_300_K": {"frequency_THz": {"pure": 1.8}, "free_path_nm": {"pure": 220}}, "mean_scattering_rates_of_phonons_at_300_K_per_ns": {"0.5 THz": {"by_the_defects": 0.012, "by_their_mass_alone": 0.00025, "by_their_bonds_alone": 0.011, "in_the_pure_crystal": 1.9}, "1 THz": {"by_the_defects": 0.21, "by_their_mass_alone": 0.0048, "by_their_bonds_alone": 0.21, "in_the_pure_crystal": 4.4}, "1.5 THz": {"by_the_defects": 1.4, "by_their_mass_alone": 0.036, "by_their_bonds_alone": 1.4, "in_the_pure_crystal": 7.9}, "2 THz": {"by_the_defects": 7.4, "by_their_mass_alone": 0.27, "by_their_bonds_alone": 7.3, "in_the_pure_crystal": 27}, "3 THz": {"by_the_defects": 6.5, "by_their_mass_alone": 1.2, "by_their_bonds_alone": 5.3, "in_the_pure_crystal": 50}, "4 THz": {"by_the_defects": 3.0, "by_their_mass_alone": 0.18, "by_their_bonds_alone": 2.7, "in_the_pure_crystal": 70}}}, "lowest_resonance": "none up to 4.8 THz, below which over 90% of the pure crystal's heat is carried", "the_guest's_neighbours": [{"to": "4 As", "distance_Å": 2.42, "stretching_constant_eV_per_Å2": 5.6}], "Ga's_neighbours_in_the_pure_crystal": [{"to": "4 As", "distance_Å": 2.45, "stretching_constant_eV_per_Å2": 6.1}], "principal_stiffnesses_against_moving_that_atom_alone_eV_per_Å2": {"Co": [9.4, 9.4, 9.4], "Ga in the pure crystal": [10.0, 10.0, 10.0]}}, "PBEsol": {"mean_conductivity_at_300_K_without_free_carriers_W_per_m_K": {"pure": 36.9, "1e17 per cm³": 36.9, "1e18 per cm³": 36.9, "1e19 per cm³": 36.4, "1e20 per cm³": 33.0, "1e21 per cm³": 21.7}, "defects_per_cm3_that_lower_it_by": {"a tenth": 9.2e+19, "half": "over 1e21"}, "with_1e20_defects_per_cm3": {"fall_at_300_K_percent": 11, "added_thermal_resistivity_at_300_K_m_K_per_kW": 3.2, "conductivity_at_300_K_with_part_of_the_scattering_W_per_m_K": {"the change of mass alone": 36.6, "the change of the bonds alone": 33.4}, "other_conductivities_W_per_m_K": {"at 200 K": {"pure": 61.0, "with_defects": 51.3}, "at 400 K": {"pure": 26.2, "with_defects": 24.1}, "at 600 K": {"pure": 16.1, "with_defects": 15.3}, "with boundaries that limit free paths to 20 nm, at 300 K": {"pure": 6.14, "with_defects": 5.75}, "with boundaries that limit free paths to 100 nm, at 300 K": {"pure": 13.6, "with_defects": 12.2}, "with boundaries that limit free paths to 1000 nm, at 300 K": {"pure": 25.8, "with_defects": 22.7}}, "below_which_half_of_the_heat_is_carried_by_relaxation_times_at_300_K": {"frequency_THz": {"pure": 1.6}, "free_path_nm": {"pure": 250}}, "mean_scattering_rates_of_phonons_at_300_K_per_ns": {"0.5 THz": {"by_the_defects": 0.0095, "by_their_mass_alone": 0.00033, "by_their_bonds_alone": 0.0092, "in_the_pure_crystal": 1.9}, "1 THz": {"by_the_defects": 0.2, "by_their_mass_alone": 0.0067, "by_their_bonds_alone": 0.19, "in_the_pure_crystal": 5.0}, "1.5 THz": {"by_the_defects": 1.8, "by_their_mass_alone": 0.062, "by_their_bonds_alone": 1.6, "in_the_pure_crystal": 11}, "2 THz": {"by_the_defects": 11, "by_their_mass_alone": 0.51, "by_their_bonds_alone": 10, "in_the_pure_crystal": 44}, "3 THz": {"by_the_defects": 10, "by_their_mass_alone": 1.3, "by_their_bonds_alone": 10, "in_the_pure_crystal": 70}, "4 THz": {"by_the_defects": 2.3, "by_their_mass_alone": 0.21, "by_their_bonds_alone": 2.1, "in_the_pure_crystal": 130}}}, "lowest_resonance": "none up to 4.3 THz, below which over 90% of the pure crystal's heat is carried", "the_guest's_neighbours": [{"to": "1 As", "distance_Å": 2.32, "stretching_constant_eV_per_Å2": 6.5}, {"to": "3 As", "distance_Å": 2.32, "stretching_constant_eV_per_Å2": 6.1}], "Ga's_neighbours_in_the_pure_crystal": [{"to": "4 As", "distance_Å": 2.46, "stretching_constant_eV_per_Å2": 5.9}], "principal_stiffnesses_against_moving_that_atom_alone_eV_per_Å2": {"Co": [10.6, 10.6, 10.7], "Ga in the pure crystal": [9.3, 9.3, 9.3]}}}, "agreement": "At 300 K, 1e20 of these defects per cm³ lower the mean conductivity by 11% in r²SCAN, 12% in HSE06 and 11% in PBEsol. So the methods agree closely on the added resistivity, whose largest value is 1.19 times the smallest. Beside that of the Ga that it replaces, the guest's mean stiffness is 1% higher in r²SCAN, 6% lower in HSE06 and 14% higher in PBEsol, so they disagree on that change's sign. In every method the change of the bonds alone scatters more than that of mass. None of them has a resonance in the range that was searched.", "structure": {"host": {"cell_in_Å": {"r²SCAN": {"a": 5.672}, "HSE06": {"a": 5.667}, "PBEsol": {"a": 5.683}}, "sites_in_r²SCAN": [["Ga", "4a", 0.0, 0.0, 0.0], ["As", "4c", 0.25, 0.25, 0.25]], "starting_structure": "a measured one from the Crystallography Open Database"}, "the_guest's_place_in_r²SCAN_as_fractions_of_the_cell": [0.001, 0.001, 0.999], "nearby_atoms_in_r²SCAN_in_Å_from_the_guest_with_x_along_a_and_y_in_the_plane_of_a_and_b": [["Co", 0.0, 0.0, 0.0], ["As", 1.37, 1.37, 1.38], ["As", -1.37, -1.37, 1.37], ["As", -1.38, 1.37, -1.37], ["As", 1.37, -1.38, -1.37], ["Ga", 2.81, 2.81, 0.03], ["Ga", -0.03, 2.81, -2.81], ["Ga", 2.81, -0.03, -2.81], ["Ga", -2.82, -2.82, 0.03], ["Ga", -2.82, 0.02, -2.81], ["Ga", 2.81, 0.02, 2.82], ["Ga", -0.03, -2.82, 2.82], ["Ga", 2.81, -2.82, -0.02], ["Ga", 0.02, -2.82, -2.81], ["Ga", -2.82, 2.81, -0.02], ["Ga", -2.82, -0.03, 2.82], ["Ga", 0.02, 2.81, 2.82]]}, "notes": {"on all the methods": ["These values are for this defect alone, spread at random, with no clusters or precipitates. The higher concentrations may be far more than the crystal can dissolve.", "A charged defect comes with free carriers or with other defects that balance its charge, and their own scattering is left out, as is any heat that carriers conduct. For a shallow dopant, the free carriers can scatter more than the dopant does.", "The charge's pull on the ions is included only within the supercell. In 16 tests in r²SCAN, carrying it on to 11 Å by Coulomb's law typically raised the added resistivity by about 10% (from −4 to +21%), so it's probably a little low here, unless other charges screen that pull. The rates at the lowest frequencies typically rose by half, and at most nearly threefold, while some others fell. In 56 more tests it moved the lowest resonance by over 10% in about a tenth, and at most by a factor of two.", "Scattering by the defect's spin, or by its hopping between equivalent distortions, is left out.", "In r²SCAN the defect has less symmetry in the small supercell than in the large one. So where HSE06 and PBEsol split neighbours or stiffnesses that are alike in r²SCAN, that's probably their small supercell's doing.", "Spin–orbit coupling is left out.", "In r²SCAN, the added resistivity at 1e20 per cm³ changes by 0.83% without the finest mesh of wavevectors, by relaxation times, and by 26% if the second neighbours' own force constants come from the strain alone. So the change in the bonds reaches far, and some of it probably lies beyond the atoms that were moved.", "The pure crystal's own force constants and scattering rates were calculated once beforehand, in 113 core-hours, which the runs below leave out.", "VASP prints its BRMIX warning once in a charged cell's first, rough run, since that starts from neutral atoms' density. That one is harmless."]}, "run_times": ["r²SCAN relaxation in VASP, 2 runs (64 to 216 atoms): 955 to 2,056 s each on 32 vCPUs (AMD EPYC).", "r²SCAN relaxation in VASP (64 atoms): 231 s on 16 vCPUs (AMD EPYC).", "r²SCAN force constants in VASP, 2 runs (64 atoms): 561 to 3,764 s each on 16 vCPUs (AMD EPYC).", "the change in the force constants, and the supercell's stability, 4 runs: 1 to 2 s each on 4 vCPUs (AMD EPYC, Intel Xeon).", "r²SCAN force constants in VASP, 2 runs (216 atoms): 2,495 to 3,752 s each on 32 vCPUs (AMD EPYC, Intel Xeon).", "the T-matrix, and the Boltzmann equation in phono3py, 3 runs: 295 to 311 s each on 16 vCPUs (Intel Xeon).", "the scattering's phase shifts, for any resonances, 3 runs: 65 to 77 s each on 16 vCPUs (AMD EPYC, Intel Xeon).", "HSE06 relaxation in VASP (64 atoms): 955 s on 16 vCPUs (AMD EPYC).", "HSE06 single point, with the orbitals' phases, in VASP (64 atoms): 620 s on 16 vCPUs (AMD EPYC).", "HSE06 force constants in VASP, 3 runs (64 atoms): 2,467 to 3,045 s each on 16 vCPUs (AMD EPYC, Intel Xeon).", "PBEsol relaxation in VASP (64 atoms): 193 s on 16 vCPUs (AMD EPYC).", "PBEsol force constants in VASP (64 atoms): 598 s on 16 vCPUs (AMD EPYC)."]}